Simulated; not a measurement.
{"subject": "Segregation of Mo to the coincidence interface of Cu(111) with N-terminated WC-type TaN(0001)", "series": ["Guests at the coincidence interface of Cu(111) with N-terminated WC-type TaN(0001), in which the guest changes", "Mo at the interfaces of Cu (fcc), in which the other material or the faces that meet changes"], "method": "Plane-wave PAW r²SCAN, at a cutoff of 510 eV, with no spin–orbit coupling, zero-point energy or entropy. The periodic cell has 147 sites and one guest for every 0.66 nm² of the interface, 8.8 Å from its images. Its size is fixed, and its second interface, whose atoms are held, is 14.0 Å away across the Cu. The learned potential PET-MAD proposed forms at the interface from 19 starts. r²SCAN relaxed 4 of those forms, mostly the likeliest to be lowest. The perfect crystal, in a cell of 108 sites, was searched likewise. The starts had the guest both on sites and in holes, and an atom that it replaces goes to the perfect crystal. A guest beside a vacancy wasn't tried, and a large one may lie lower there. Nor was it tried on the sites of the TaN or inside that, where it may lie lower. Relaxations ran to 0.015 eV/Å, looser than the program's default, on 6 k-points with a Gaussian smearing of 0.25 eV. Each energy is a single point on 35 k-points, at a smearing of 0.15 eV, with a search for lower electronic states, extrapolated to no smearing. In those the program solves a few k-points and interpolates to the rest, which isn't its default, and the search's trials take a coarser mesh. The other cells' meshes are about as dense. The other methods are such single points on r²SCAN's lowest structures, scaled to their own volume of Cu: PBEsol (480 eV, lengths × 0.9964) and RPBE (480 eV, lengths × 1.0269). Neighbours are an element's atoms up to 1.25 times as far as its nearest. A segregation energy is a form's energy less that of the guest's lowest form in the perfect crystal, so a negative one means that the interface binds it. Whether the guest would dissolve or precipitate isn't tested.", "known_errors": "In our tests on 6 cases at interfaces, twice the area moved the lowest segregation energy by 0.04 eV on average (8% of the mean size, and at most 0.11 eV), and the change in the work of separation by 0.07 eV on average (8% of the mean size, and at most 0.18 eV). Harder searches on other potentials found a form over 0.05 eV lower, in the bulk or at the interface, in none of 20 random cases, and on the faces in 4 of 20. None of those tests had a compound wire or SiO2. ", "lab_check": "Too few measurements could be compared to pass or fail our segregation energies at interfaces. Against the only one, a loosely measured enthalpy at Al's interface with Al₂O₃, r²SCAN bound the guest too weakly, by 57% of the measured size.", "clean_interface": {"method": "r²SCAN", "surface_cells_of_wire_and_partner": [4, 3], "angle_between_their_shortest_lattice_vectors_deg": 30.0, "wire_strain_percent": 0, "partner_principal_strains_percent": [-0.6, -0.6], "wire_thickness_A": 14.0, "partner_thickness_A": 9.9, "wire_atoms_in_a_full_layer": 12, "wire_atoms_added_at_the_interface": 0, "wires_outer_layers": [{"atoms": 12, "spacing_from_the_partners_first_layer_A": 1.65}], "pairs_across_the_interface": {"Cu-N": {"shortest_A": 1.88, "within_2.44_A": {"pairs_per_nm2": 31.6, "mean_A": 2.1}}, "Cu-Ta": {"shortest_A": 2.92, "within_3.62_A": {"pairs_per_nm2": 40.6, "mean_A": 3.34}}}, "work_of_parting_one_layer_within_the_wire_J_m2": 3.32, "found_by": "learned potentials' searches over translations and the number of the wire's atoms, with the lowest forms relaxed in r²SCAN. The orientation and termination were chosen, and the interface was kept sharp."}, "doubts": ["Some of these results are doubtful; see the notes after them."], "in_the_perfect_crystal": [{"form": "in place of Cu", "r²SCAN": {"site_without_the_guest": {"neighbours": "12 Cu at a mean 2.53 Å", "Voronoi_volume_A3": 11.4}, "guest_to_neighbours_A": {"Cu": [2.57, 2.57, 2.57, 2.57, 2.57, 2.57, 2.57, 2.57, 2.57, 2.57, 2.57, 2.57]}, "guest_Voronoi_volume_A3": 12.0, "largest_move_of_the_host_A": 0.05, "guest_Bader_charge_e": 0.55, "guest_Hirshfeld_moment_muB": 0.0}, "PBEsol": {"guest_Hirshfeld_moment_muB": 0.0}, "RPBE": {"guest_Hirshfeld_moment_muB": 0.0}}], "at_the_interface": [{"form": "in place of Cu, 0.2 Å from the plane", "such_places_per_nm2": 13.55, "r²SCAN": {"site_without_the_guest": {"neighbours": "2 N at a mean 2.13 Å, 9 Cu at a mean 2.54 Å and 3 Ta at a mean 3.39 Å", "Voronoi_volume_A3": 10.9}, "guest_off_that_site_A": 0.91, "guest_to_neighbours_A": {"N": [1.95, 1.96, 2.04], "Cu": [2.58, 2.68, 2.7, 2.71, 2.72, 2.84, 2.93, 3.0, 3.15]}, "guest_Voronoi_volume_A3": 11.1, "largest_move_of_the_host_A": 0.65, "guest_Bader_charge_e": 1.38, "guest_Hirshfeld_moment_muB": 0.0, "segregation_energy_eV": -2.17}, "PBEsol": {"guest_Hirshfeld_moment_muB": 0.0}, "RPBE": {"guest_Hirshfeld_moment_muB": 0.0}}, {"form": "in place of Cu, 2.8 Å from the plane (the roomiest site)", "such_places_per_nm2": 4.52, "r²SCAN": {"site_without_the_guest": {"neighbours": "12 Cu at a mean 2.54 Å", "Voronoi_volume_A3": 11.5}, "guest_to_neighbours_A": {"Cu": [2.56, 2.56, 2.56, 2.57, 2.57, 2.58, 2.58, 2.58, 2.59, 2.6, 2.6, 2.6]}, "guest_Voronoi_volume_A3": 12.1, "largest_move_of_the_host_A": 0.06, "guest_Bader_charge_e": 0.59, "guest_Hirshfeld_moment_muB": 0.39, "segregation_energy_eV": 0.02}}, {"form": "in place of Cu, 1.0 Å from the plane (the tightest site)", "such_places_per_nm2": 4.52, "r²SCAN": {"site_without_the_guest": {"neighbours": "1 N at a mean 1.88 Å and 9 Cu at a mean 2.50 Å", "Voronoi_volume_A3": 10.5}, "guest_to_neighbours_A": {"N": [1.85], "Cu": [2.54, 2.54, 2.54, 2.55, 2.55, 2.55, 2.61, 2.61, 2.62]}, "guest_Voronoi_volume_A3": 11.2, "largest_move_of_the_host_A": 0.11, "guest_Bader_charge_e": 0.9, "guest_Hirshfeld_moment_muB": 1.13, "segregation_energy_eV": 0.14}}], "lowest_form": {"segregation_energy_eV": {"r²SCAN": -2.17, "PBEsol": -2.22, "RPBE": -2.31}, "agreement": "The methods agree on the sign. In r²SCAN, PBEsol and RPBE the interface binds the guest. They span 0.14 eV, or 6% of the largest."}, "cohesion": {"method": "The cell is parted between its two materials by 13 Å of vacuum, with a dipole correction, and relaxed. The change in the work of separation is the guest's energy on the faces less that in its lowest form at the interface (Rice and Wang's measure), so a positive one strengthens it and a negative one embrittles it. This is ideal brittle parting, with no plasticity, and it matters only as far as the guest gathers there. r²SCAN relaxed 4 of the potential's forms on the faces. The two materials stay joined at the cell's second interface.", "lab_check": "This sort missed its lab check, of the sign of a guest's effect on adhesion. With the guest in the lowest form that counted on either face, r²SCAN (in some cases r²SCAN+rVV10) had the right sign in 12 of 13 cases where it lowers a measured adhesion, and in 6 of 11 where it raises one (3 of 11 before we found values on oxides' faces unsound, and stopped counting them). With the guest kept on the wire's face those were 9 of 13 and 9 of 11. Most of the measurements are loose, and a bare face can be far more reactive than a real one.", "doubts": ["Some of these results are doubtful; see the notes after them."], "with_the_guest_on_the_face_of_the_wire": {"form": "in place of Cu, 1.9 Å beneath the outermost plane of the face of Cu", "r²SCAN": {"site_without_the_guest": {"neighbours": "12 Cu at a mean 2.52 Å", "Voronoi_volume_A3": 11.3}, "guest_to_neighbours_A": {"Cu": [2.53, 2.53, 2.53, 2.57, 2.57, 2.57, 2.57, 2.57, 2.57, 2.63, 2.63, 2.63]}, "guest_Voronoi_volume_A3": 12.0, "largest_move_of_the_host_A": 0.13, "guest_Bader_charge_e": 0.59, "guest_Hirshfeld_moment_muB": 0.3, "change_in_work_function_eV": -0.01, "segregation_energy_eV": 0.03}, "PBEsol": {"guest_Hirshfeld_moment_muB": 0.0}, "RPBE": {"guest_Hirshfeld_moment_muB": 0.0}, "change_in_work_of_separation_eV_per_guest": {"r²SCAN": 2.2, "PBEsol": 2.25, "RPBE": 2.35}, "at_this_coverage": {"r²SCAN": {"J_m2": 0.53, "percent_of_the_clean_work": 22.3}}, "agreement": "The methods agree on the sign. In r²SCAN, PBEsol and RPBE it raises the work of this parting, which isn't the easiest. They span 0.15 eV, or 6% of the largest."}, "with_the_guest_on_the_face_of_the_other_material": {"form": "added, 1.0 Å beyond the outermost plane of the face of TaN", "r²SCAN": {"guest_to_neighbours_A": {"N": [1.88, 1.88, 1.88]}, "largest_move_of_the_host_A": 0.17, "guest_Bader_charge_e": 1.55, "guest_Hirshfeld_moment_muB": 0.0, "change_in_work_function_eV": -1.89, "segregation_energy_eV": -3.04}, "PBEsol": {"guest_Hirshfeld_moment_muB": 0.0}, "RPBE": {"guest_Hirshfeld_moment_muB": 0.0}, "change_in_work_of_separation_eV_per_guest": {"r²SCAN": -0.87, "PBEsol": -0.75, "RPBE": -0.18}, "at_this_coverage": {"r²SCAN": {"J_m2": -0.21, "percent_of_the_clean_work": -8.8}}, "agreement": "The methods agree on the sign. In r²SCAN, PBEsol and RPBE it lowers the work of separation of the interface. They span 0.69 eV, or 79% of the largest."}, "notes_on_the_results": {"doubts": ["So its faces are metastable, and the value of a guest that disturbs them is unsure by up to about 1.1 eV."]}}, "structure": {"about": "The lowest form at the interface, relaxed in r²SCAN, in Å, from the guest outwards. The interface is normal to z.", "cell": [[7.585, 4.379, 0.0], [-7.585, 4.379, 0.0], [0.0, 0.0, 23.935]], "atoms": "Mo 0.00 0.00 0.00; N 1.65 0.07 1.04; N -0.91 -1.40 1.03; N -0.90 1.53 1.01; Cu -1.20 2.12 -0.83; Cu -2.57 -0.12 -0.75; Cu -1.19 -2.31 -0.73; Cu 1.39 2.20 -0.77; Cu 2.62 -0.12 -0.69; Ta 0.77 -1.37 2.34; Cu 1.39 -2.36 -0.76; Ta 0.77 1.57 2.30; Ta -1.78 0.10 2.29; Cu -1.13 0.49 -2.65; Cu 1.35 0.53 -2.63; Cu 0.13 -1.65 -2.68; N 1.60 -2.81 1.09; N 1.60 3.02 1.03; N -3.45 0.10 1.02; Cu 0.12 2.72 -2.77; Cu -2.41 -1.66 -2.76; Ta 3.31 0.10 2.28; Ta -1.78 -2.83 2.28; N 1.59 0.12 3.78; N -0.93 -1.34 3.78; Cu 2.63 -1.65 -2.75; Ta -1.77 3.03 2.26; N -0.93 1.57 3.76; Cu -3.71 2.10 -0.70; Cu 0.08 4.29 -0.65; Cu 3.91 1.99 -0.76; N 4.13 -1.35 1.02; N 4.13 1.57 1.07; Cu -2.43 2.71 -2.77; Cu -3.71 0.55 -2.73; Cu 2.68 2.71 -2.75; Cu 3.93 0.49 -2.71; Cu 0.15 1.16 -4.76; N 1.60 -2.81 3.76; Cu -4.95 -0.14 -0.51; Cu -1.10 -1.02 -4.77; Ta -4.30 -1.36 2.24; Cu 1.41 -1.01 -4.77; N 1.59 3.04 3.75; Ta -4.29 1.57 2.25; N -3.46 0.12 3.75; Cu 5.17 -0.15 -0.50; Ta 0.75 -1.34 5.19; Cu -2.37 1.16 -4.77; Ta 0.75 1.58 5.18; Ta -1.78 0.12 5.18; Cu 2.68 1.16 -4.76; Cu 0.15 -3.21 -4.75; N 4.13 -1.35 3.75; N 4.12 1.58 3.76; Cu -1.12 3.37 -4.79; Cu 1.42 3.36 -4.79; Cu -3.63 -1.01 -4.80; Ta 3.28 0.12 5.18; Ta -1.78 -2.80 5.18; Ta -1.78 3.04 5.17; Cu 3.94 -1.02 -4.80; N 6.66 0.10 1.03; Cu -6.19 0.48 -2.69; N 1.58 0.13 6.60; N -0.95 -1.33 6.60; Cu 0.19 -0.36 -6.83; N -0.95 1.59 6.59; Ta -4.31 -1.34 5.17; Ta -4.31 1.58 5.17; Cu -4.91 1.18 -4.78; Cu 6.43 0.51 -2.68; Cu -1.07 1.83 -6.83; Cu 5.21 1.17 -4.77; Ta -6.84 0.10 2.25; Cu 1.46 1.83 -6.82; Cu -2.33 -0.36 -6.83; N 1.59 -2.79 6.59; Cu 2.72 -0.36 -6.83; Cu -1.07 -2.55 -6.82; N 1.58 3.05 6.59; Cu 1.45 -2.55 -6.83; N -3.48 0.13 6.59; N 6.65 0.11 3.75; N 4.11 -1.33 6.59; Cu 0.19 4.02 -6.82; N 4.11 1.59 6.59; Cu -3.60 1.83 -6.83; Cu 3.98 1.83 -6.83; Ta 0.73 -1.31 8.08; Ta 0.74 1.60 8.08; Ta -1.80 0.14 8.08; Cu -4.87 -0.36 -6.83; Ta -6.84 0.12 5.17; Cu 5.24 -0.36 -6.84; Ta 3.26 0.14 8.08; Ta -1.79 -2.78 8.08; Ta -1.80 3.07 8.08; Cu -1.04 0.29 -8.88; Cu 1.49 0.29 -8.86; Cu 0.22 -1.89 -8.89; Cu 0.24 2.49 -8.88; Ta -4.33 -1.31 8.08; Ta -4.32 1.60 8.08; N 6.64 0.13 6.59; Cu -2.29 -1.90 -8.88; N -0.95 1.60 9.23; N -0.95 -1.32 9.34; N 1.57 0.14 9.35; Cu 2.76 -1.89 -8.89; Cu -2.30 2.49 -8.89; Cu -3.56 0.29 -8.86; Cu 2.75 2.49 -8.89; Cu 4.01 0.29 -8.88; N 1.57 -2.78 9.23; N 1.57 3.06 9.34; N -3.48 0.14 9.35; N 4.10 1.60 9.23; N 4.10 -1.32 9.34; Ta -6.86 0.14 8.08; Cu -6.09 0.29 -8.88; Cu 0.34 -0.63 10.90; Cu 0.28 0.93 -10.91; Cu 6.55 0.29 -8.86; Cu -1.00 -1.24 -10.99; Cu 1.55 -1.23 -10.93; Cu 1.52 1.60 10.90; Cu -2.19 -0.54 10.90; Cu -2.28 0.95 -10.92; Cu -0.95 1.60 11.10; Cu 2.87 -0.54 10.90; Cu -1.01 -2.77 10.90; Cu 2.77 0.95 -10.92; Cu -0.98 3.15 -10.93; Cu 0.25 -3.42 -10.92; N 6.63 0.14 9.35; Cu 1.53 3.14 -10.99; Cu -3.51 -1.23 -10.93; Cu 1.57 -2.78 11.10; Cu 0.34 3.84 10.90; Cu -3.54 1.60 10.90; Cu 4.06 -1.24 -10.99; Cu -4.72 -0.63 10.90; Cu 4.10 1.60 11.10; Cu -4.78 0.93 -10.91; Cu 5.39 -0.63 10.90; Cu 5.33 0.93 -10.91"}, "notes_on_the_results": {"doubts": ["In its lowest form at the interface the two sides have sheared by 0.4 Å, which one atom couldn't do to a wide interface, so its energy depends on the cell's coverage."]}, "run_times": ["relaxations with the learned potential PET-MAD, which propose the guest's sites, 3 runs (108 to 147 atoms): 74 to 248 s each on 16 vCPUs (AMD EPYC, Intel Xeon).", "r²SCAN relaxation, 5 runs (108 to 147 atoms): 95 to 1,258 s each on 8 vCPUs (AMD EPYC, AMD EPYC 9755).", "r²SCAN relaxation, in which at least one calculation stopped for want of memory, 2 runs: 234 to 1,822 s each on 8 vCPUs (AMD EPYC, Intel Xeon).", "r²SCAN relaxation, 5 runs (109 to 147 atoms): 445 to 2,894 s each on 16 vCPUs (AMD EPYC, Intel Xeon).", "r²SCAN single point, with a search for lower electronic states, in the DFT code, 2 runs (108 to 147 atoms): 36 to 69 s each on one H200.", "r²SCAN single point, with a search for lower electronic states, in the DFT code, 5 runs (108 to 148 atoms): 65 to 184 s each on one H100.", "PBEsol stresses of the perfect crystal, for its lattice, in the DFT code (1 atoms): 4 s on 16 vCPUs (AMD EPYC).", "PBEsol single point, with a search for lower electronic states, in the DFT code, 4 runs (108 to 148 atoms): 27 to 50 s each on one H100.", "PBEsol single point, with a search for lower electronic states, in the DFT code, 3 runs (108 to 147 atoms): 22 to 58 s each on one H200.", "RPBE stresses of the perfect crystal, for its lattice, in the DFT code (1 atoms): 5 s on 16 vCPUs (AMD EPYC).", "RPBE single point, with a search for lower electronic states, in the DFT code, 5 runs (108 to 148 atoms): 30 to 77 s each on one H100.", "r²SCAN single point, with a search for lower electronic states, in the DFT code, 3 runs (147 atoms): 629 to 1,209 s each on 32 vCPUs (AMD EPYC, Intel Xeon).", "PBEsol single point, with a search for lower electronic states, in the DFT code (147 atoms): 1,328 s on 16 vCPUs (Intel Xeon).", "RPBE single point, with a search for lower electronic states, in the DFT code (147 atoms): 1,075 s on 16 vCPUs (AMD EPYC).", "RPBE single point, with a search for lower electronic states, in the DFT code, 2 runs (147 atoms): 35 to 98 s each on one H200.", "r²SCAN relaxation (147 atoms): 21 s on one H200.", "r²SCAN relaxation, in which at least one calculation stopped for want of memory, 3 runs: 489 to 1,600 s each on 16 vCPUs (Intel Xeon).", "r²SCAN relaxation, 3 runs (147 to 148 atoms): 532 to 1,058 s each on 32 vCPUs (AMD EPYC, Intel Xeon).", "r²SCAN relaxation, 2 runs (147 atoms): 20 to 34 s each on one H100."]}